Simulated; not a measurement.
{"fragment": "MoO(NH2)(OH)", "formula": "MoH3NO2", "face": "β-Mo₂N(001)", "about": "Part of a network of reactions for the thermal atomic layer deposition of Mo2N on itself. The slab was cut from the crystal at rev-vdW-DF2's lattice (a = 4.244, c = 7.987 Å), and is 10.3 Å thick, with its lowest 67% of atoms held and Mo and N outermost. In rev-vdW-DF2 it had the lowest surface energy of 12 endings with the film's own formula, of 8 low-index faces that aren't polar, each in its smallest cell. In rev-vdW-DF2's tests of this slab with Cl, CO and an adatom, a finer k-mesh than the energies' moved an energy of adsorption by up to 0.03 eV (1.3%), a wider cell (where the site was the same) by 0.01 eV (0.4%), and more held layers by 0.01 eV (0.6%), where the percentages are of those energies' mean size. In rev-vdW-DF2 3.5% of the bulk crystal's phonon modes are imaginary, down to 125i cm⁻¹, so it may distort, though this slab didn't. By that functional's static energies this ending would take up more N wherever the film is stable, so a lone fragment here binds to a face that would probably be partly covered. Vibrations are taken on a rigid slab, so by the reduced mass the stretch of a bond to one of its N, other than H's, can be a quarter or more too low. The film is taken to be this form of the crystal, though it may grow in another, or be amorphous.", "method": "Plane-wave PAW DFT. rev-vdW-DF2 made the structures and vibrations, from starts that learned potentials proposed, and r²SCAN+rVV10, optB88-vdW and RPBE are single points on those structures. optB88-vdW is close kin to rev-vdW-DF2, so their agreement shows little, and RPBE has no dispersion, so it binds large fragments too weakly. A star marks what is adsorbed. Each fragment is alone in its cell on a clean face, where a film that grows is crowded and rough. Energies are electronic, with no zero-point energy unless they say so. The slab is Mo72N36, with its lowest 72 atoms held, in a cell of 1.08 nm² by 27.5 Å, with a dipole correction. Its k-mesh is 2×2 shifted for structures and 3×3 shifted for energies, which are extrapolated from a Gaussian smearing of 0.2 eV. Each energy had a search for lower electronic states. rev-vdW-DF2's also tested for a magnet, and the other methods have spin only where it found one. Free molecules and solids were relaxed in rev-vdW-DF2 too, in cells and meshes of their own, and each method has one cutoff for them and the slab. Atoms count as bonded within 1.22 times the sum of their covalent radii plus 0.1 Å, and hollows of different stacking aren't told apart. Wavenumbers are with the slab held still, so by the reduced mass the stretch of a bond to one of its atoms is too low, by up to about half where that atom is much the lighter.", "search": "The learned potential PET-MAD relaxed 112 starts, which were made by docking it at random sites. It then tried 64 changes to the lowest. Another learned potential relaxed 144 more starts. DFT relaxed 5 of the proposed structures.", "known_errors": ["Against 9 binding energies of H, O and small molecules on Ru, Rh and Ir, derived from measurements, the mean absolute error was 0.33 eV (29% of the mean size) in rev-vdW-DF2, 0.49 (43%) in r²SCAN+rVV10, 0.33 (29%) in optB88-vdW and 0.29 (25%) in RPBE. In rev-vdW-DF2, all of them were too strong. RPBE's error is mostly that of NH₃ and two alkanes, which it binds too weakly or not at all. In rev-vdW-DF2, 7 differences between them of over 0.2 eV (0.61 on average) were 25% off, and 100% had the right sign. So rev-vdW-DF2 missed our pass mark (0.2 eV and 25%, with differences under 50% off and 85% right in sign). Trends between faces are barely tested. No measured case had a halogen, a precursor or a large ligand, or was on Mo or a compound.", "In all 26 whole reactions that were checked against tabulated enthalpies (of metal halides, carbonyls and RuO₄), all four methods put the way from the gaseous precursor to the film too far uphill, by a mean 1.6 to 1.9 eV a molecule (47% to 57% of the mean size). Their spread doesn't show this error, and how it's shared among the steps is unknown.", "A random 75 early fragments were searched again, about three times as hard and from another seed. In rev-vdW-DF2 that found a state over 0.1 eV lower (3% of a mean formation energy) in 6 of them, by at most 0.8 eV. The larger ones among them had had about 50 to 65 starts on PET-MAD, where later ones have 112."], "first_starts_that_became_something_else_on_PET-MAD": {"MoO(NH2)* + OH*": 2}, "formation_energy_eV": {"reaction": "Mo(solid) + NH3(g) + 2 H2O(g) → MoO(NH2)(OH)* + 2 H2(g)", "rev-vdW-DF2": -2.94, "r²SCAN+rVV10": -3.15, "optB88-vdW": -3.16, "RPBE": -1.57, "range": "1.59 eV, 59% of their mean size (0.22 eV without RPBE)", "signs": "agree"}, "in_rev-vdW-DF2": {"bonded": "Mo to 4 Mo; N to 1 Mo; O to 1 Mo (×2)", "bonds_to_the_slab_Å": {"Mo1–Mo(s)": [2.61, 2.69, 2.73, 2.87], "N2–Mo(s)": [2.18], "O5–Mo(s)": [2.13], "O7–Mo(s)": [2.04]}, "own_bonds_Å": {"Mo1–N2": 2.15, "N2–H3": 1.02, "N2–H4": 1.03, "Mo1–O5": 2.08, "O5–H6": 0.98, "Mo1–O7": 1.82}, "bader_charge_e": -0.87, "bader_charges_e": {"Mo1": 1.17, "N2": -1.18, "H3": 0.36, "H4": 0.33, "O5": -1.11, "H6": 0.53, "O7": -0.96}, "work_function_eV": {"clean": 4.15, "with_it": 4.01}, "d_band_centre_of_the_bonded_atoms_when_clean_eV": -0.3, "largest_move_of_a_slab_atom_Å": 0.12, "wavenumbers_cm-1": "119 134 169 197 238 262 330 362 395 459 503 580 644 687 722 740 770 1503 3322 3429 3515", "poses_and_their_eV_above_it_on_the_structures_mesh": [["Mo to 4 Mo; N to 1 Mo; O to 1 Mo (×2)", 0.0], ["Mo to 4 Mo; N to 1 Mo; O to 1 Mo (×2)", 0.05], ["Mo to 4 Mo; N to 1 Mo; O to 1 Mo (×2)", 0.15], ["Mo to 4 Mo; N to 1 Mo; O to 1 Mo", 0.24], ["Mo to 4 Mo; N to 1 Mo; O to 1 Mo", 0.45]], "structure_Å": "Mo1 0.00 0.00 1.52; N2 1.34 1.63 1.92; H3 0.98 2.53 2.23; H4 2.21 1.45 2.44; O5 1.69 -1.14 1.93; H6 2.56 -0.77 2.20; O7 -1.38 -1.16 1.75; Mo(s) -1.48 -1.34 -0.28; Mo(s) 1.54 1.65 -0.25; Mo(s) -1.34 1.63 -0.21; Mo(s) 1.50 -1.29 -0.18"}, "run_times": ["a search for a fragment's poses with the learned potential PET-MAD (115 atoms): 1,045 s on 16 vCPUs (AMD EPYC).", "relaxations with a learned potential, and not DFT (115 atoms): 16 s on one shared H100.", "rev-vdW-DF2 relaxation of a slab, 6 runs (108 to 115 atoms): 56 to 298 s each on 16 vCPUs (AMD EPYC, Intel Xeon).", "rev-vdW-DF2 single point on a slab, with a search for lower electronic states, 3 runs (108 to 115 atoms): 31 to 1,487 s each on 16 vCPUs (AMD EPYC, Intel Xeon).", "r²SCAN+rVV10 single point on a slab, with a search for lower electronic states, 2 runs (108 to 115 atoms): 227 to 485 s each on 16 vCPUs (AMD EPYC, Intel Xeon).", "optB88-vdW single point on a slab, with a search for lower electronic states, 2 runs (108 to 115 atoms): 95 to 274 s each on 16 vCPUs (Intel Xeon).", "RPBE single point on a slab, with a search for lower electronic states, 2 runs (108 to 115 atoms): 112 to 122 s each on 16 vCPUs (Intel Xeon).", "rev-vdW-DF2 force constants of an adsorbate by finite differences in the DFT code, 2 runs (115 atoms): 501 to 933 s each on 16 vCPUs (Intel Xeon)."]}